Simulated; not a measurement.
{"formula": "Ti2CTe2", "space_group": "P-3m1", "property": "optical response and colour of a metal", "method": {"name": "r²SCAN+rVV10", "program": "dft", "known_error": "In our tests on 21 metals, its reflectance near 633 nm missed the measured one by 4 percentage points in the median, but by 19 to 28 in copper, TiN and AuAl₂, and in an earlier test by 38 in VN."}, "notes": ["The spectrum is that of independent particles, without local fields or spin–orbit coupling. The free electrons' damping isn't calculated, but taken as 0.1 eV. The transitions between bands are smeared by 0.1 eV, and their lifetimes, which would smooth peaks and dips, are left out.", "A reflectance is a flat surface's at normal incidence, and the colour is that of its mirror reflection in daylight. They and ε are means over polarisations. The film is free-standing and has that mean ε, and the sunlight is AM1.5G. The sphere is far smaller than the wavelength, and a value for a range is a mean over photon energy. The dip is the lowest clear local minimum from 390 to 750 nm, and its place is only rough.", "Local fields would change ε most for light polarised perpendicular to its layers.", "The lowest plasmon is taken as the first energy at which ε₁ rises through zero with an ε₂ under 2, or under 5 if that zero is sharp. The strongest peak of energy loss can lie far higher."], "values": {"unscreened_plasma_energy_of_free_electrons_eV": 3.86, "least_unscreened_plasma_energy_over_polarisations_eV": 1.68, "polarisation_of_plasmon_and_onset": "across c", "lowest_plasmon_eV": 6.84, "interband_onset_eV": null, "reflectance_percent": {"450 nm": 43, "550 nm": 45, "633 nm": 43, "650 nm": 41}, "permittivity_at_633_nm": {"ε1": 8.0, "ε2": 13}, "dip_in_reflectance": {"wavelength_nm": 690, "reflectance_percent": 40}, "interband_ε2": {"0.5 eV": 24, "0.75 eV": 28, "1 eV": 44, "1.25 eV": 31, "1.5 eV": 6.9, "2 eV": 13, "3 eV": 15, "5 eV": 7.1}, "colour_CIELAB": {"L*": 73, "a*": -3, "b*": 0, "C*": 3}, "sunlight_absorbed_by_an_opaque_piece_percent": 48, "daylight_through_a_10_nm_film_percent": 30, "width_of_hyperbolic_range_eV": 0.34, "absorption_of_a_small_sphere_in_water_um2_per_um3": {"400 to 700 nm": 14, "700 to 1350 nm": 5.6}, "mean_interband_ε2_from_800_to_2500_nm": 29}, "structure": {"cell": {"a": 3.31, "c": 9.965}, "sites": [["Ti", "2d", "1/3", "2/3", 0.1098], ["C", "1a", 0, 0, 0], ["Te", "2d", "1/3", "2/3", 0.6834]], "relaxed_in": "r²SCAN+rVV10", "starting_structure": "a calculated one from the Alexandria database"}, "ground_state": {"method": "r²SCAN+rVV10", "program": "dft", "energy_above_hull_meV_per_atom": 133, "magnetic_order": "none"}, "notes_on_the_results": {"notes": ["The free electrons' plasma energy is 3.86 eV (4.6 across c and 1.7 along c). The plasmon is given for light polarised across c, where the crystal conducts best. That polarisation's ε₁ first rises through zero at 0.72 eV, but with an ε₂ of 39 that is too damped to count as a plasmon. The lowest zero that is sharp, or has little loss, is the plasmon at 6.84 eV. By axis, the lowest plasmons are: 6.84 eV (a zero at 0.72 eV is too damped) across c and none under 8 eV (a zero at 0.27 eV is too damped) along c.", "Up to 8 eV, the mean ε₂ of the transitions between bands has local peaks of 50 at 1.1 eV and 17 at 2.5 eV. For light polarised across c, the ε₂ of the transitions between bands is already over 1 at 0.3 eV, the lowest energy that is looked at, so no onset is given. A clear window, in which it stays under 1 just above the plasmon, is looked for only where the plasmon lies under 5 eV.", "Between 0.5 and 5 eV, a small sphere of it in water absorbs with its most prominent peak at 1.68 eV, where its cross-section for each volume is 16 μm² per μm³ and ε is −3.9 + 7.8i for the polarisation that absorbs most. By 5 eV that cross-section has risen further, to 66. The sphere's plasmon needs ε₁ near −3.5 and a small ε₂.", "From 1.27 eV to 1.61 eV the crystal is hyperbolic: ε₁ is negative for one polarisation and positive for another, and in both larger in size than ε₂. The loss matters least at 1.40 eV, where ε is −26 + 13i across c and 11 + 3.1i along c. Its lower end is set by the negative ε₁, and just beyond it ε is −41 + 42i across c. Its upper end is set by the negative ε₁, and just beyond it ε is −7.5 + 7.7i across c."]}, "run_times": {"this_property": ["r²SCAN+rVV10 single point with independent-particle optics (5 atoms, 845 k-points, 70 bands, k·p interpolation between the k-points): 53 s on 4 vCPUs (Intel Xeon)."]}}